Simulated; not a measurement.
{"material": "amorphous P₀.₉Mg₀.₁O₂.₃₅ on GaN", "family": "amorphous insulators on GaN and silicon carbide", "design": {"channel": "GaN", "host": "P", "guest": "Mg", "share": 0.1, "nitrogen": 0}, "what": "one cell of amorphous P₀.₉Mg₀.₁O₂.₃₅", "formula": "Mg3O78P30", "method": "Quenched from the melt with the learned potential PET-MAD, which also gave the vibrations, and relaxed with its cell in r²SCAN (our DFT code). The gap with vibrations is from one snapshot, so its difference from the gap at rest is noisy. A gap is at Γ. It passes over one filled level for every 20 anions, and up to as many empty ones that are spread over fewer than ten atoms. The optical permittivity is from r²SCAN in VASP.", "check_against_measurements": {"summary": "Barriers for holes were compared with 18 photoemission values from three groups, mostly of simple oxides on GaN. A change of insulator within one group's values was 0.63 eV off, against 1.03 eV for predicting no change, but among the metal oxides alone it was hardly better than predicting no change. Barriers for electrons failed the same check (1.6 eV off, no better than no change), and oxynitrides, the interface's own dipole and the other properties are unchecked.", "properties": {"barrier for holes": {"bar": "missed, with an error in a change of 0.63 eV, where 0.5 was allowed and predicting no change gives 1.03", "least_change_taken_as_resolved": "0.65 eV"}}, "failed": {"barrier for electrons": "an error in a change of 1.63 eV, against a bar of 0.50 and 1.60 for predicting no change"}}, "known_limit": "Against 12 measured cases on GaN and SiC, ten of this method's conduction edges were within about 0.8 eV, as often high as low. MgO's was about 3 eV too low, and that of an oxide of Al and Ti 1.5 eV too high. So a change in the barrier for electrons between insulators was no better than predicting none.", "caveats": ["By our own rule, a cell is partly crystallised if its cations' strongest Bragg peak is over half a perfect crystal's. Glassy ones have 0.15 to 0.4 of it, and some lie between.", "The hybrid's gaps of these glasses can miss those of real films by about 2 eV either way. Silica's is 9.9 eV against a measured 8.9 (Afanas'ev and Stesmans, 2000), and MgO's barriers on GaN are 2.3 eV for holes and 0.1 for electrons, against a measured 1.2 and 2.8 (Supardan and colleagues, 2019)."], "quench_ps": 14.4, "partly_crystallised": false, "density_g_cm3": 2.015, "optical_permittivity_zz": 1.998, "gap_ev": {"r2scan": 5.3, "hse06": 6.439, "dielectric_dependent_pbe0": 9.922, "dielectric_dependent_pbe0_with_vibrations": 9.471}, "cations": {"Mg": {"anions_around": 4.667, "median_bond_angstrom": 2.016}, "P": {"anions_around": 4.0, "median_bond_angstrom": 1.578}}, "largest_force_left_ev_angstrom": 0.043, "structure_from_learned_potential": {"lattice_angstrom": [[12.336, 0.0, 0.0], [0.0, 12.336, 0.0], [0.0, 0.0, 12.336]], "sites_fractional": [["Mg", 0.4479, 0.3079, 0.9799], ["O", 0.5971, 0.7342, 0.5396], ["O", 0.6759, 0.6586, 0.8871], ["O", 0.0293, 0.7757, 0.1964], ["P", 0.1451, 0.2047, 0.0398], ["O", 0.4891, 0.1515, 0.1097], ["O", 0.395, 0.3792, 0.1229], ["O", 0.6087, 0.6853, 0.1518], ["O", 0.2016, 0.3771, 0.4008], ["O", 0.037, 0.0074, 0.1403], ["O", 0.2199, 0.2936, 0.0328], ["O", 0.7897, 0.3398, 0.0965], ["P", 0.0572, 0.6676, 0.9476], ["O", 0.3231, 0.4894, 0.6953], ["P", 0.2831, 0.5756, 0.6093], ["O", 0.6707, 0.5473, 0.5998], ["O", 0.1951, 0.5821, 0.3639], ["O", 0.9218, 0.2948, 0.8862], ["O", 0.9299, 0.8058, 0.4199], ["O", 0.2888, 0.658, 0.8711], ["O", 0.2284, 0.7066, 0.2113], ["O", 0.7306, 0.0322, 0.9473], ["O", 0.5502, 0.1064, 0.3089], ["O", 0.775, 0.8054, 0.0518], ["O", 0.334, 0.0176, 0.7819], ["O", 0.3586, 0.9822, 0.9819], ["P", 0.8556, 0.8163, 0.9661], ["O", 0.1147, 0.9433, 0.9536], ["P", 0.5786, 0.5805, 0.0998], ["O", 0.4297, 0.4081, 0.8458], ["P", 0.1548, 0.479, 0.4348], ["O", 0.8851, 0.1118, 0.0591], ["O", 0.9619, 0.3033, 0.403], ["O", 0.3642, 0.6148, 0.5339], ["P", 0.6899, 0.6758, 0.5791], ["P", 0.2213, 0.5783, 0.2383], ["O", 0.6017, 0.3044, 0.3192], ["Mg", 0.894, 0.1632, 0.4281], ["P", 0.2187, 0.7135, 0.7952], ["O", 0.6904, 0.3504, 0.5894], ["O", 0.5994, 0.3453, 0.0082], ["O", 0.094, 0.7165, 0.8345], ["O", 0.814, 0.8062, 0.8457], ["P", 0.9913, 0.1964, 0.8424], ["O", 0.1812, 0.5171, 0.555], ["O", 0.0496, 0.2113, 0.1277], ["P", 0.6521, 0.1842, 0.3147], ["P", 0.4396, 0.4899, 0.7596], ["O", 0.5927, 0.9734, 0.1553], ["O", 0.201, 0.0915, 0.0721], ["O", 0.9091, 0.9318, 0.9664], ["P", 0.6053, 0.4431, 0.5806], ["P", 0.4263, 0.4538, 0.2092], ["O", 0.6892, 0.5184, 0.0719], ["P", 0.8021, 0.3266, 0.8394], ["O", 0.3501, 0.8959, 0.6138], ["O", 0.4052, 0.1723, 0.8965], ["P", 0.5669, 0.089, 0.1739], ["O", 0.04, 0.5523, 0.9519], ["O", 0.5152, 0.4202, 0.6588], ["O", 0.5399, 0.8307, 0.9738], ["O", 0.1954, 0.8877, 0.1355], ["P", 0.1403, 0.9779, 0.0626], ["P", 0.8203, 0.3386, 0.6083], ["O", 0.54, 0.5054, 0.2088], ["O", 0.6813, 0.1606, 0.1927], ["O", 0.9123, 0.0946, 0.859], ["O", 0.2162, 0.6645, 0.6768], ["O", 0.1415, 0.7204, 0.0304], ["P", 0.1363, 0.77, 0.1488], ["P", 0.8586, 0.9199, 0.4425], ["O", 0.7632, 0.9275, 0.3729], ["O", 0.4241, 0.3969, 0.3262], ["O", 0.7355, 0.1742, 0.398], ["O", 0.08, 0.1759, 0.9334], ["O", 0.8445, 0.4693, 0.3431], ["P", 0.8466, 0.0447, 0.9563], ["O", 0.8356, 0.3847, 0.7267], ["P", 0.7062, 0.3954, 0.0336], ["Mg", 0.6259, 0.8301, 0.1062], ["O", 0.4896, 0.597, 0.7588], ["P", 0.5096, 0.3418, 0.401], ["O", 0.0287, 0.4947, 0.4319], ["P", 0.5271, 0.8778, 0.8661], ["O", 0.933, 0.0139, 0.46], ["O", 0.4719, 0.2634, 0.479], ["O", 0.52, 0.0039, 0.858], ["O", 0.7649, 0.4221, 0.9101], ["P", 0.9689, 0.1148, 0.1558], ["O", 0.6262, 0.843, 0.7899], ["O", 0.7987, 0.6729, 0.5131], ["P", 0.3984, 0.0527, 0.8946], ["O", 0.9506, 0.7362, 0.9749], ["O", 0.8758, 0.4282, 0.5418], ["O", 0.7322, 0.2336, 0.8223], ["O", 0.9196, 0.1263, 0.2614], ["O", 0.1486, 0.5168, 0.1702], ["O", 0.3467, 0.5519, 0.2328], ["O", 0.7381, 0.7068, 0.695], ["P", 0.9237, 0.4173, 0.413], ["O", 0.5667, 0.4456, 0.4604], ["O", 0.9817, 0.7093, 0.6038], ["P", 0.8996, 0.7569, 0.5349], ["O", 0.85, 0.2264, 0.5847], ["O", 0.4906, 0.5697, 0.0213], ["O", 0.8367, 0.866, 0.5664], ["P", 0.7042, 0.743, 0.8116], ["O", 0.428, 0.8363, 0.7991], ["O", 0.0354, 0.2046, 0.7346], ["P", 0.3379, 0.9016, 0.7296], ["O", 0.2332, 0.8392, 0.7751]]}, "structure_after_r2scan": {"lattice_angstrom": [[12.679, 0.277, 0.095], [0.277, 12.19, -0.035], [0.095, -0.035, 12.001]], "sites_fractional": [["Mg", 0.4677, 0.2942, 0.9911], ["O", 0.5764, 0.7483, 0.5643], ["O", 0.6851, 0.6628, 0.9003], ["O", 0.0168, 0.7854, 0.1938], ["P", 0.1349, 0.2079, 0.0458], ["O", 0.4974, 0.149, 0.0999], ["O", 0.4006, 0.3792, 0.1247], ["O", 0.6101, 0.6823, 0.1639], ["O", 0.2109, 0.3636, 0.4122], ["O", 0.026, 0.0092, 0.1379], ["O", 0.2026, 0.2986, 0.0541], ["O", 0.7986, 0.3312, 0.1092], ["P", 0.0719, 0.6691, 0.9414], ["O", 0.3339, 0.4898, 0.72], ["P", 0.2966, 0.565, 0.6209], ["O", 0.6531, 0.5507, 0.591], ["O", 0.1892, 0.5717, 0.382], ["O", 0.929, 0.296, 0.8832], ["O", 0.8961, 0.8073, 0.4006], ["O", 0.3026, 0.6758, 0.8795], ["O", 0.2073, 0.7059, 0.2313], ["O", 0.7467, 0.0279, 0.9121], ["O", 0.5546, 0.0963, 0.3025], ["O", 0.7857, 0.8083, 0.0475], ["O", 0.3458, 0.0264, 0.7684], ["O", 0.3503, 0.989, 0.9748], ["P", 0.8648, 0.8123, 0.958], ["O", 0.1189, 0.945, 0.953], ["P", 0.5787, 0.5777, 0.1117], ["O", 0.4477, 0.4029, 0.8631], ["P", 0.1624, 0.4647, 0.4561], ["O", 0.8778, 0.1084, 0.0457], ["O", 0.9469, 0.3146, 0.3879], ["O", 0.3755, 0.5883, 0.5365], ["P", 0.6702, 0.6806, 0.581], ["P", 0.2091, 0.5747, 0.2514], ["O", 0.5848, 0.2973, 0.3098], ["Mg", 0.8834, 0.1715, 0.42], ["P", 0.2348, 0.7269, 0.7972], ["O", 0.692, 0.3525, 0.5941], ["O", 0.6139, 0.3329, 0.0199], ["O", 0.1119, 0.7327, 0.8342], ["O", 0.8213, 0.796, 0.8363], ["P", 0.0032, 0.1988, 0.8337], ["O", 0.1974, 0.5036, 0.5763], ["O", 0.0289, 0.2139, 0.1207], ["P", 0.6471, 0.179, 0.3107], ["P", 0.4513, 0.4863, 0.776], ["O", 0.6052, 0.9683, 0.1377], ["O", 0.189, 0.0923, 0.084], ["O", 0.9186, 0.9254, 0.951], ["P", 0.6008, 0.441, 0.5818], ["P", 0.4193, 0.4563, 0.2148], ["O", 0.6874, 0.507, 0.0939], ["P", 0.8106, 0.3284, 0.8411], ["O", 0.355, 0.903, 0.5947], ["O", 0.4054, 0.1781, 0.8934], ["P", 0.5746, 0.0832, 0.1642], ["O", 0.0679, 0.5518, 0.9309], ["O", 0.5169, 0.4151, 0.6654], ["O", 0.5311, 0.8235, 0.9709], ["O", 0.1852, 0.8871, 0.1446], ["P", 0.1339, 0.9791, 0.0669], ["P", 0.8188, 0.347, 0.6056], ["O", 0.5266, 0.5112, 0.2214], ["O", 0.6816, 0.1554, 0.1861], ["O", 0.933, 0.093, 0.8466], ["O", 0.2356, 0.6689, 0.6781], ["O", 0.1422, 0.7162, 0.0376], ["P", 0.1254, 0.7718, 0.1566], ["P", 0.8333, 0.9274, 0.4369], ["O", 0.7372, 0.9448, 0.3727], ["O", 0.4147, 0.399, 0.3346], ["O", 0.7252, 0.1811, 0.3987], ["O", 0.0897, 0.1803, 0.9267], ["O", 0.8938, 0.5196, 0.3419], ["P", 0.8567, 0.0415, 0.9346], ["O", 0.8358, 0.3938, 0.727], ["P", 0.7135, 0.3861, 0.047], ["Mg", 0.633, 0.8181, 0.0946], ["O", 0.4995, 0.5923, 0.7722], ["P", 0.5006, 0.3352, 0.4027], ["O", 0.041, 0.4722, 0.4758], ["P", 0.528, 0.8765, 0.862], ["O", 0.9096, 0.0152, 0.454], ["O", 0.4674, 0.2548, 0.4818], ["O", 0.5192, 0.0042, 0.8609], ["O", 0.7693, 0.4198, 0.921], ["P", 0.9538, 0.1174, 0.1476], ["O", 0.6343, 0.8446, 0.7937], ["O", 0.7648, 0.6809, 0.4959], ["P", 0.3976, 0.0578, 0.8897], ["O", 0.9586, 0.7278, 0.9662], ["O", 0.8581, 0.4403, 0.5324], ["O", 0.7487, 0.2336, 0.8198], ["O", 0.9001, 0.1299, 0.2542], ["O", 0.1389, 0.5147, 0.1828], ["O", 0.3327, 0.5519, 0.2344], ["O", 0.7331, 0.6943, 0.6946], ["P", 0.9343, 0.4337, 0.4148], ["O", 0.5621, 0.4349, 0.4602], ["O", 0.9492, 0.6921, 0.5786], ["P", 0.8697, 0.7527, 0.5158], ["O", 0.857, 0.2347, 0.5808], ["O", 0.5013, 0.5706, 0.0239], ["O", 0.8165, 0.8666, 0.5613], ["P", 0.7104, 0.7403, 0.8146], ["O", 0.4408, 0.8406, 0.7799], ["O", 0.046, 0.2111, 0.723], ["P", 0.3488, 0.909, 0.7144], ["O", 0.2478, 0.851, 0.7669]]}, "run_times": ["r²SCAN and HSE06 on the channel's crystal in our DFT code (4 atoms): 11 s on 16 vCPUs (Intel Xeon).", "melt, quench and vibrations of the glass with PET-MAD, 6 runs (111 atoms): 1,354 to 2,381 s each on 4 vCPUs (AMD EPYC, Intel Xeon).", "r²SCAN relaxation of the glass in our DFT code, 6 runs (111 atoms): 363 to 863 s each on 16 vCPUs (AMD EPYC, Intel Xeon).", "levels of the glass in our DFT code, once with HSE06 and twice with dielectric-dependent PBE0, 6 runs (111 atoms): 276 to 502 s each on 16 vCPUs (AMD EPYC, Intel Xeon).", "melt and quench of the insulator on the channel with PET-MAD, 10 runs (288 atoms): 919 to 1,738 s each on 16 vCPUs (AMD EPYC, Intel Xeon).", "r²SCAN relaxation of the stack in our DFT code, 10 runs (378 atoms): 528 to 1,301 s each on 16 vCPUs (AMD EPYC, Intel Xeon)."]}